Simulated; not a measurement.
{"formula": "NbP2S8", "space_group": "P-4n2", "property": "second-order optical susceptibility", "method": {"name": "r²SCAN perturbation theory to third order, for the electrons at low frequency with the ions held", "program": "The DFT code, with our own scripts for the figures over directions", "known_error": "In our tests on 17 crystals with gaps over 1.5 eV in r²SCAN, a main entry was typically 15% from the one measured with infrared light and at worst 3 times it, in NaNO₂, and small entries were far rougher."}, "notes": ["The response has local fields but no excitons, and keeps r²SCAN's own gap, which is about 1.8 eV on its k-mesh, though a mesh can miss the band edges.", "d is half of χ⁽²⁾, in Voigt's notation with x, y and z along a, b and c. Symmetry, and Kleinman's at low frequency, gives the entries that aren't listed, and all change sign in the inverted crystal.", "A powder's d is Kurtz and Perry's root mean square over orientations, which ignores phase matching. The largest d is a size, without its sign.", "Miller's ratio is the powder's d over the cube of the mean linear susceptibility.", "The remaining notes are on the crystal's structure and ground state.", "The gap in r²SCAN is typically 20 to 30% too narrow, by our tests."], "caution": "The crystal's structure or ground state is in some doubt; see the notes after the results.", "structure": {"cell": {"a": 12.155, "c": 7.579}, "sites": [["Nb", "4f", 0.0832, 0.4168, 0.25], ["P", "8i", 0.075, 0.1737, 0.0746], ["S", "8i", 0.0095, 0.7762, 0.2863], ["S", "8i", 0.0214, 0.8537, 0.8456], ["S", "8i", 0.0582, 0.5591, 0.4868], ["S", "8i", 0.1843, 0.2874, 0.0089]], "relaxed_in": "r²SCAN", "starting_structure": "a measured one from the Crystallography Open Database"}, "values": {"powder_d_pm_per_V": 1.47, "largest_d_with_pump_and_harmonic_polarised_alike_pm_per_V": 2.01, "light_polarised_for_that_d": "at θ = 55° from z and φ = 0° from x", "d_pm_per_V": {"d31": -1.74}, "refractive_indices_for_light_polarised": {"across c": 2.323, "along c": 1.954}, "miller_ratio_pm_per_V": 0.025}, "ground_state": {"method": "r²SCAN", "program": "dft", "energy_above_hull_meV_per_atom": 0, "magnetic_order": "none"}, "notes_on_the_results": {"notes": ["The remaining notes are on the crystal's structure and ground state.", "Its volume ends 7% larger than in the measured structure from which it began, which is beyond the usual error."]}, "run_times": {"this_property": ["r²SCAN DFPT Raman tensors and χ⁽²⁾ with their ground state (44 atoms, 12 k-points, further k-points of its own for the field's response): 9.5 min on 16 vCPUs (Intel Xeon)."]}}